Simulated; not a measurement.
{"formula": "ScZrCoCu", "space_group": "F-43m", "property": "magnetocrystalline anisotropy and orbital moments", "method": {"name": "r²SCAN with spin–orbit coupling, by second variation with a local stand-in for r²SCAN's exchange–correlation kernel in the spins' response", "program": "dft", "known_error": "We haven't tested its orbital moments against measurements."}, "notes": ["Orbital moments are means over a site's atoms, within atomic spheres, in second variation, and positive where parallel to the atom's spin.", "The finest k-mesh has 512 points, with 49 empty bands and a smearing of 0.1 eV.", "The remaining notes are on the crystal's structure and ground state.", "r²SCAN puts the magnetic metals Cr, Fe and Co too low in energy beside many of their compounds, so one that has been made can seem unstable, most of all where that element is among its competing phases.", "r²SCAN can give a metal moments that are too large, or that the real one lacks, and can choose the wrong order."], "structure": {"cell": {"a": 6.424}, "sites": [["Sc", "4a", 0, 0, 0], ["Zr", "4b", 0.5, 0.5, 0.5], ["Co", "4c", 0.25, 0.25, 0.25], ["Cu", "4d", 0.75, 0.75, 0.75]], "relaxed_in": "r²SCAN", "starting_structure": "a calculated one from the Alexandria database"}, "values": {"anisotropy_constant_MJ_per_m3": null, "spin_magnetisation_T": 0.07, "orbital_moments_μB": {"spins along a": {"Sc": -0.006, "Zr": -0.003, "Co": 0.051}}}, "ground_state": {"method": "r²SCAN", "program": "dft", "energy_above_hull_meV_per_atom": 55, "magnetic_order": "ferromagnetic"}, "notes_on_the_results": {"notes": ["Spin–orbit coupling is added to the collinear state by second variation. In r²SCAN the spin moments within atomic spheres are Sc −0.23, Zr −0.25, Co 1.41, Cu −0.06 μB.", "The crystal and its order are cubic, so to second order in the coupling no direction is favoured. The fourth-order constant that is left isn't calculated. In a metal it is usually some hundredths of a MJ/m³, but can be much more where an atom has a large orbital moment."]}, "run_times": {"this_property": ["r²SCAN single point with force-theorem magnetic anisotropy (4 atoms, 8×8×8 k-mesh, spin-polarised): 25 s on 4 vCPUs (AMD EPYC)."]}}